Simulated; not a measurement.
{"formula": "CsLiPaSe3", "space_group": "Cmcm", "property": "magnetic ordering temperature, exchange couplings and magnons", "method": {"name": "r²SCAN+rVV10 fit to collinear orders' energies, with a classical Monte Carlo", "program": "The DFT code and UppASD 6.0.2", "known_error": "Our tests had too few crystals with such spins to give its error."}, "notes": ["The couplings are from the energies of collinear orders, with the relaxed crystal held. 12 runs were made, in cells of up to 24 atoms. The k-meshes have 32 to 81 points.", "The Curie–Weiss temperature is much rougher than an ordering temperature, and can have the wrong sign where couplings compete.", "With the same couplings, quantum spins S would have mean-field and Curie–Weiss temperatures (S + 1)/S times as large as these classical ones.", "The remaining notes are on the crystal's structure and ground state.", "Few compounds of Pa have been made, so a missing competing phase is likelier than usual.", "A partly filled 5f shell has several states in r²SCAN, and a calculation can end in one that is up to 0.1 eV per atom above the lowest, with another gap and another ranking of the magnetic orders.", "r²SCAN puts the filled 5f levels of protactinium too high and the empty ones too low, so the real gap may be much wider than r²SCAN's.", "With spin–orbit coupling a gap in r²SCAN+rVV10 is usually too narrow, so it needn't be nearer the real one than the gap without.", "r²SCAN+rVV10 can choose the wrong magnetic order, or give one to a crystal that really has none."], "caution": "Some of these results are doubtful; see the notes after them.", "structure": {"cell": {"a": 4.282, "b": 15.323, "c": 11.085}, "sites": [["Cs", "4c", 0, 0.2606, 0.25], ["Li", "4c", 0, 0.5406, 0.25], ["Pa", "4a", 0, 0, 0], ["Se", "4c", 0, 0.9512, 0.25], ["Se", "8f", 0, 0.3799, 0.5495]], "relaxed_in": "r²SCAN+rVV10", "starting_structure": "a calculated one from the Open Quantum Materials Database"}, "values": {"neel_temperature_K": null}, "ground_state": {"method": "r²SCAN+rVV10", "program": "dft", "energy_above_hull_meV_per_atom": 0, "magnetic_order": "antiferromagnetic"}, "notes_on_the_results": {"notes": ["Those differ slightly, which adds to the error of any difference between the runs, and can by itself fail a check.", "Because of the f moments of Pa, none of the figures below is given as a value.", "They are fitted to E = −Σ J e·e over pairs of unit vectors, so a positive J favours parallel spins. There are 4 couplings, out to 8.0 Å, which take in those of longer bonds. Of the couplings, 1 is too small to tell from none, and taken as none. The model lacks a coupling between spins two steps apart along a row of neighbours, at 8.6 Å, which no order in a merely doubled cell can show. The fit misses the energies by 0.04 meV per spin, where those energies span 3.8 meV per spin. So large a misfit could hide weak couplings that matter, so the results are rough. The spins are Pa 1.0 μB, by the orders' net moments. Spin–orbit coupling is left out, and the functional describes the f moments of Pa badly, so what follows may be far from the truth.", "The chief couplings in meV, each with the first atom's number of such neighbours and how their spins lie: Pa–Pa −0.94 (2 at 4.28 Å, opposed), −0.95 (2 at 5.54 Å, opposed), +0.03 (4 at 7.00 Å, parallel).", "All of one atom's couplings add up to: Pa +3.93 meV. In such a sum each counts as positive where it favours this order. In the model, parallel spins lie 3.8 meV per spin above this order, with the structure held.", "In the model this order is stable against every small turn, so no spiral, canting or other order lies lower. But the coupling that the model lacks, two steps along a row, can turn such an order into a spiral, and usually lowers the ordering temperature. So a spiral isn't ruled out for the crystal.", "In a classical Monte Carlo (UppASD) it orders at 6.6 K, against 15 K in mean field. In one direction its order has next to no stiffness, since its layers or chains are hardly coupled or since couplings cancel, and a lone layer or chain of such spins never quite orders. So the Monte Carlo's figure is only an estimate: the temperature at which the order spreads across the finite sample that was simulated, or across one of its layers. Whether and where the real crystal orders would depend on its anisotropy and on quantum fluctuations, which are left out. The Curie–Weiss temperature is −14 K for these classical spins.", "Magnons, by UppASD's linear spin-wave theory without anisotropy: their band is 8.1 meV wide, and long waves travel at 4.7 km/s in the fastest direction. The long waves' speed in the slowest direction couldn't be settled.", "The remaining notes are on the crystal's structure and ground state.", "The ground state's moments on protactinium are the spins alone, without the orbital moments that spin–orbit coupling brings. The real moments on protactinium, and their order, may be quite different, or they may vanish.", "The ground state's band edges weren't searched for again with spin–orbit coupling, so its gap with that may be too wide."]}, "run_times": {"this_property": ["r²SCAN+rVV10 single point, 11 runs (spin-polarised): from 15 s (12 atoms, 81 k-points) to 61 s (24 atoms, 40 k-points) on 16 vCPUs, summing to 6.0 min.", "r²SCAN+rVV10 single point (24 atoms, 40 k-points, spin-polarised): 2.7 min on 16 vCPUs (Intel Xeon).", "UppASD, classical Heisenberg Monte Carlo temperature scan with the model's ground state and spin waves (4 spins and 16 couplings per cell, supercells of some thousands of spins): 57 s on 16 vCPUs (AMD EPYC).", "Together these used 2.6 vCPU-hours."]}}